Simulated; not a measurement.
{"series": "A free film of a compound in the phase monoclinic (P2₁/c) with (110) faces, 5 layers of cations thick, at its crystal's own lattice, bare", "what_changes": "the compound", "about": "These values are gathered from the members' own records, and the series may have further members that aren't given here. A pair of members is compared in the methods that have both. The methods disagree on it if two put it in opposite orders, each by more than any stated margin, and it's otherwise too close to tell if one is within that margin. Signs are counted likewise. A percentage is null where the mean size is within the margin. Agreement between methods doesn't show that they're right.", "quantities": [{"quantity": "the mean surface energy of its two faces, in J/m²", "methods_and_checks": ["Single points, in VASP unless another code is named, on r²SCAN+rVV10 structures that the learned potential PET-MAD searched, at 0 K with static nuclei. One-shot HSE06 is HSE06's energy and levels on r²SCAN+rVV10's orbitals, without self-consistency. r²SCAN+rVV10's bare surface energies, as means over Wulff shapes, against 17 measured on oxides, nearly all by calorimetry on powders: 28% off on average (our mark is 25%), and 7 are too large in size; the changes between them are 79% off (mark 50%), and 37 of 49 go the right way. This missed our marks. The measurements disagree too: monoclinic ZrO2 has 3.45 J/m² by its heat of solution (Radha et al., 2009), and 1.93 by that of adsorbing water (Drazin and Castro, 2015). r²SCAN+rVV10's shifts of the outer atoms, against 18 from diffraction on TiO2, Al2O3, MgO and ZnO: 64% off on average (our mark is 40%), and 12 are too large in size; 16 of 18 have the right sign. This missed our marks. A search with twice the effort, from another seed, found a lower form, by over 0.02 J/m², in 0 of 40 bare films that keep their phase. The largest gain was 0.00 J/m², or 0% of their mean surface energy. The records give the forms so found, but a film with no such start may have missed as much."], "members": [{"member": "HfO2", "note": "Its cut leaves two unlike faces.", "r²SCAN+rVV10": 2.112, "r²SCAN": 1.874, "PBEsol": 1.753, "LDA": 1.982, "one-shot HSE06": 1.733, "HSE06": 1.727, "PBEsol in Quantum ESPRESSO": 1.754}, {"member": "ZrO2", "note": "Its cut leaves two unlike faces.", "r²SCAN+rVV10": 1.909, "r²SCAN": 1.69, "PBEsol": 1.595, "LDA": 1.825, "one-shot HSE06": 1.59, "HSE06": 1.588}, {"member": "Hf0.5Zr0.5O2", "note": "Its cut leaves two unlike faces.", "r²SCAN+rVV10": 1.996, "r²SCAN": 1.767, "PBEsol": 1.665, "LDA": 1.895, "one-shot HSE06": 1.649, "HSE06": 1.646}], "agreement": {"margin": 0.02, "all methods": {"on_each_member's_sign": {"agree": 3, "disagree": 0}, "on_each_pair's_order": {"agree": 3, "disagree": 0}}, "r²SCAN against r²SCAN+rVV10": {"on_each_member's_sign": {"agree": 3, "disagree": 0}, "on_each_pair's_order": {"agree": 3, "disagree": 0}, "mean_difference": -0.229, "mean_absolute_difference_as_percent_of_the_mean_size": 11.4, "mean_absolute_difference_in_changes_between_members_as_percent_of_their_mean_size": 9.4}, "PBEsol against r²SCAN+rVV10": {"on_each_member's_sign": {"agree": 3, "disagree": 0}, "on_each_pair's_order": {"agree": 3, "disagree": 0}, "mean_difference": -0.335, "mean_absolute_difference_as_percent_of_the_mean_size": 16.7, "mean_absolute_difference_in_changes_between_members_as_percent_of_their_mean_size": 22.2}, "LDA against r²SCAN+rVV10": {"on_each_member's_sign": {"agree": 3, "disagree": 0}, "on_each_pair's_order": {"agree": 3, "disagree": 0}, "mean_difference": -0.105, "mean_absolute_difference_as_percent_of_the_mean_size": 5.2, "mean_absolute_difference_in_changes_between_members_as_percent_of_their_mean_size": 22.7}, "one-shot HSE06 against r²SCAN+rVV10": {"on_each_member's_sign": {"agree": 3, "disagree": 0}, "on_each_pair's_order": {"agree": 3, "disagree": 0}, "mean_difference": -0.348, "mean_absolute_difference_as_percent_of_the_mean_size": 17.4, "mean_absolute_difference_in_changes_between_members_as_percent_of_their_mean_size": 29.6}, "HSE06 against r²SCAN+rVV10": {"on_each_member's_sign": {"agree": 3, "disagree": 0}, "on_each_pair's_order": {"agree": 3, "disagree": 0}, "mean_difference": -0.352, "mean_absolute_difference_as_percent_of_the_mean_size": 17.6, "mean_absolute_difference_in_changes_between_members_as_percent_of_their_mean_size": 31.5}}}, {"quantity": "the film's energy over the compound's usual crystal, in meV per cation", "methods_and_checks": ["Single points, in VASP unless another code is named, on r²SCAN+rVV10 structures that the learned potential PET-MAD searched, at 0 K with static nuclei. One-shot HSE06 is HSE06's energy and levels on r²SCAN+rVV10's orbitals, without self-consistency. r²SCAN+rVV10's bare surface energies, as means over Wulff shapes, against 17 measured on oxides, nearly all by calorimetry on powders: 28% off on average (our mark is 25%), and 7 are too large in size; the changes between them are 79% off (mark 50%), and 37 of 49 go the right way. This missed our marks. The measurements disagree too: monoclinic ZrO2 has 3.45 J/m² by its heat of solution (Radha et al., 2009), and 1.93 by that of adsorbing water (Drazin and Castro, 2015). r²SCAN+rVV10's shifts of the outer atoms, against 18 from diffraction on TiO2, Al2O3, MgO and ZnO: 64% off on average (our mark is 40%), and 12 are too large in size; 16 of 18 have the right sign. This missed our marks. A search with twice the effort, from another seed, found a lower form, by over 0.02 J/m², in 0 of 40 bare films that keep their phase. The largest gain was 0.00 J/m², or 0% of their mean surface energy. The records give the forms so found, but a film with no such start may have missed as much."], "members": [{"member": "HfO2", "note": "Its cut leaves two unlike faces.", "r²SCAN+rVV10": 998.6, "r²SCAN": 885.9, "PBEsol": 828.6, "LDA": 936.8, "one-shot HSE06": 819.1, "HSE06": 816.4}, {"member": "ZrO2", "note": "Its cut leaves two unlike faces.", "r²SCAN+rVV10": 918.5, "r²SCAN": 812.9, "PBEsol": 767.4, "LDA": 877.7, "one-shot HSE06": 764.7, "HSE06": 764.0}, {"member": "Hf0.5Zr0.5O2", "note": "Its cut leaves two unlike faces.", "r²SCAN+rVV10": 952.3, "r²SCAN": 842.8, "PBEsol": 794.1, "LDA": 903.8, "one-shot HSE06": 786.5, "HSE06": 784.9}], "agreement": {"margin": 3.0, "all methods": {"on_each_member's_sign": {"agree": 3, "disagree": 0}, "on_each_pair's_order": {"agree": 3, "disagree": 0}}, "r²SCAN against r²SCAN+rVV10": {"on_each_member's_sign": {"agree": 3, "disagree": 0}, "on_each_pair's_order": {"agree": 3, "disagree": 0}, "mean_difference": -109.0, "mean_absolute_difference_as_percent_of_the_mean_size": 11.4, "mean_absolute_difference_in_changes_between_members_as_percent_of_their_mean_size": 8.9}, "PBEsol against r²SCAN+rVV10": {"on_each_member's_sign": {"agree": 3, "disagree": 0}, "on_each_pair's_order": {"agree": 3, "disagree": 0}, "mean_difference": -160.0, "mean_absolute_difference_as_percent_of_the_mean_size": 16.7, "mean_absolute_difference_in_changes_between_members_as_percent_of_their_mean_size": 23.6}, "LDA against r²SCAN+rVV10": {"on_each_member's_sign": {"agree": 3, "disagree": 0}, "on_each_pair's_order": {"agree": 3, "disagree": 0}, "mean_difference": -50.4, "mean_absolute_difference_as_percent_of_the_mean_size": 5.3, "mean_absolute_difference_in_changes_between_members_as_percent_of_their_mean_size": 26.2}, "one-shot HSE06 against r²SCAN+rVV10": {"on_each_member's_sign": {"agree": 3, "disagree": 0}, "on_each_pair's_order": {"agree": 3, "disagree": 0}, "mean_difference": -166.0, "mean_absolute_difference_as_percent_of_the_mean_size": 17.4, "mean_absolute_difference_in_changes_between_members_as_percent_of_their_mean_size": 32.1}, "HSE06 against r²SCAN+rVV10": {"on_each_member's_sign": {"agree": 3, "disagree": 0}, "on_each_pair's_order": {"agree": 3, "disagree": 0}, "mean_difference": -168.0, "mean_absolute_difference_as_percent_of_the_mean_size": 17.6, "mean_absolute_difference_in_changes_between_members_as_percent_of_their_mean_size": 34.6}}}, {"quantity": "the film's gap, in eV", "methods_and_checks": ["Single points, in VASP unless another code is named, on r²SCAN+rVV10 structures that the learned potential PET-MAD searched, at 0 K with static nuclei. One-shot HSE06 is HSE06's energy and levels on r²SCAN+rVV10's orbitals, without self-consistency. The crystals' ionisation energies in HSE06, one-shot or self-consistent, against 9 from photoemission on oxides and GaN: 7% off on average (our mark is 10%), and 3 are too large in size; the changes between them are 71% off (mark 50%), and 24 of 27 go the right way. This missed our marks. A search with twice the effort, from another seed, found a lower form, by over 0.02 J/m², in 0 of 40 bare films that keep their phase. The largest gain was 0.00 J/m², or 0% of their mean surface energy. The records give the forms so found, but a film with no such start may have missed as much. One-shot gaps are wider than self-consistent ones by 10% in TiO2, 32% in CeO2, and within 5% of them in our other compounds that had both."], "members": [{"member": "HfO2", "note": "Its cut leaves two unlike faces.", "r²SCAN+rVV10": 3.86, "one-shot HSE06": 4.88, "HSE06": 4.74}, {"member": "ZrO2", "note": "Its cut leaves two unlike faces.", "r²SCAN+rVV10": 3.8, "one-shot HSE06": 4.93, "HSE06": 4.79}, {"member": "Hf0.5Zr0.5O2", "note": "Its cut leaves two unlike faces.", "r²SCAN+rVV10": 3.83, "one-shot HSE06": 4.91, "HSE06": 4.77}], "agreement": {"margin": 0.05, "all methods": {"on_each_member's_sign": {"agree": 3, "disagree": 0}, "on_each_pair's_order": {"agree": 0, "disagree": 0, "too_close_to_tell": 3}}, "one-shot HSE06 against r²SCAN+rVV10": {"on_each_member's_sign": {"agree": 3, "disagree": 0}, "on_each_pair's_order": {"agree": 0, "disagree": 0, "too_close_to_tell": 3}, "mean_difference": 1.08, "mean_absolute_difference_as_percent_of_the_mean_size": 28.1, "mean_absolute_difference_in_changes_between_members_as_percent_of_their_mean_size": null}, "HSE06 against r²SCAN+rVV10": {"on_each_member's_sign": {"agree": 3, "disagree": 0}, "on_each_pair's_order": {"agree": 0, "disagree": 0, "too_close_to_tell": 3}, "mean_difference": 0.937, "mean_absolute_difference_as_percent_of_the_mean_size": 24.5, "mean_absolute_difference_in_changes_between_members_as_percent_of_their_mean_size": null}}}, {"quantity": "the crystal's ionisation energy through the film's faces, as their mean, in eV", "methods_and_checks": ["Single points, in VASP unless another code is named, on r²SCAN+rVV10 structures that the learned potential PET-MAD searched, at 0 K with static nuclei. One-shot HSE06 is HSE06's energy and levels on r²SCAN+rVV10's orbitals, without self-consistency. The crystals' ionisation energies in HSE06, one-shot or self-consistent, against 9 from photoemission on oxides and GaN: 7% off on average (our mark is 10%), and 3 are too large in size; the changes between them are 71% off (mark 50%), and 24 of 27 go the right way. This missed our marks. A search with twice the effort, from another seed, found a lower form, by over 0.02 J/m², in 0 of 40 bare films that keep their phase. The largest gain was 0.00 J/m², or 0% of their mean surface energy. The records give the forms so found, but a film with no such start may have missed as much. One-shot gaps are wider than self-consistent ones by 10% in TiO2, 32% in CeO2, and within 5% of them in our other compounds that had both."], "members": [{"member": "HfO2", "note": "Its cut leaves two unlike faces.", "r²SCAN+rVV10": 6.23, "one-shot HSE06": 6.97, "HSE06": 6.9}, {"member": "ZrO2", "note": "Its cut leaves two unlike faces.", "r²SCAN+rVV10": 6.15, "one-shot HSE06": 6.88, "HSE06": 6.81}, {"member": "Hf0.5Zr0.5O2", "note": "Its cut leaves two unlike faces.", "r²SCAN+rVV10": 6.21, "one-shot HSE06": 6.94, "HSE06": 6.87}], "agreement": {"margin": 0.05, "all methods": {"on_each_member's_sign": {"agree": 3, "disagree": 0}, "on_each_pair's_order": {"agree": 2, "disagree": 0, "too_close_to_tell": 1}}, "one-shot HSE06 against r²SCAN+rVV10": {"on_each_member's_sign": {"agree": 3, "disagree": 0}, "on_each_pair's_order": {"agree": 2, "disagree": 0, "too_close_to_tell": 1}, "mean_difference": 0.733, "mean_absolute_difference_as_percent_of_the_mean_size": 11.8, "mean_absolute_difference_in_changes_between_members_as_percent_of_their_mean_size": 12.5}, "HSE06 against r²SCAN+rVV10": {"on_each_member's_sign": {"agree": 3, "disagree": 0}, "on_each_pair's_order": {"agree": 2, "disagree": 0, "too_close_to_tell": 1}, "mean_difference": 0.663, "mean_absolute_difference_as_percent_of_the_mean_size": 10.7, "mean_absolute_difference_in_changes_between_members_as_percent_of_their_mean_size": 12.5}}}, {"quantity": "the mean surface stress, in N/m", "methods_and_checks": ["Single points, in VASP unless another code is named, on r²SCAN+rVV10 structures that the learned potential PET-MAD searched, at 0 K with static nuclei. One-shot HSE06 is HSE06's energy and levels on r²SCAN+rVV10's orbitals, without self-consistency. It hasn't been checked against measurements. A search with twice the effort, from another seed, found a lower form, by over 0.02 J/m², in 0 of 40 bare films that keep their phase. The largest gain was 0.00 J/m², or 0% of their mean surface energy. The records give the forms so found, but a film with no such start may have missed as much."], "members": [{"member": "HfO2", "note": "Its cut leaves two unlike faces.", "r²SCAN+rVV10": 1.97}, {"member": "ZrO2", "note": "Its cut leaves two unlike faces.", "r²SCAN+rVV10": 1.82}, {"member": "Hf0.5Zr0.5O2", "note": "Its cut leaves two unlike faces.", "r²SCAN+rVV10": 1.87}]}]}